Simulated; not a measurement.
{"formula": "Y(SeO3)F", "space_group": "P2_1/m", "property": "orbital make-up of the electronic states", "method": {"name": "r²SCAN, with Löwdin's projections of the states", "program": "our DFT code", "known_error": "In our tests on 61 crystals, our DFT code and VASP agreed within 0.05 eV on a centre and 1 point on a share nine times in ten, but another choice of orbitals often changes a share by 10 to 60% of itself, and typically moves a centre by 0.1 eV, or by 0.3 for an early metal's d and 0.7 for a metal's p."}, "notes": ["Our DFT code projects the states on free atoms' orbitals, made orthogonal by Löwdin's method, and our own script averages over energy, so counts and shares are approximate.", "A shell's centre is the mean energy of the middle 80% of its filled states, over all its element's atoms, and its marks are the means around their 10% and 90% points. Its count includes its share of the bonds, so a formally empty shell has one too.", "What a shell has below the lowest energy that is counted, as in the 2s bands of N, O and F, is left out, so its count can be short.", "Energies are from the valence-band top, and states are counted down to −12 eV. A shell may have gaps between its marks, so its centre is a mean and needn't be a level. Weight in a distant band can pull a mark far out, and the centre too.", "The shares of the highest filled and the lowest empty state are means over any states that are degenerate with them. Those within 0.3 eV can differ, since a flatter band nearby can outweigh that state.", "The rest of the states lies in shells that aren't named, such as most elements' outer s, or in no orbital, as between the atoms. Most metals' empty p shells aren't projected on, so their neighbours' counts and shares take in part of that weight.", "The d shell of Y is wide enough to take in part of the neighbours' states, so its weight in the filled states can be too high.", "These states are calculated without spin–orbit coupling, which would split Se 4p.", "The remaining notes are on the crystal's structure and ground state.", "A real form can lie above another if it is made at high pressure or temperature. DFT can also misrank two forms, as r²SCAN puts rutile above anatase, and hcp Co above bcc.", "The gap in r²SCAN is typically 20 to 30% too narrow, by our tests."], "caution": "The crystal's structure or ground state is in some doubt; see the notes after the results.", "values": {"filled_shells": {"Y 4d": {"electrons_per_atom": 1.1, "centre_eV": -3.54, "lower_mark_eV": -6.1, "upper_mark_eV": -1.3}, "Se 4p": {"electrons_per_atom": 2.1, "centre_eV": -4.74, "lower_mark_eV": -6.0, "upper_mark_eV": -1.1}, "O 2p": {"electrons_per_atom": 4.9, "centre_eV": -2.56, "lower_mark_eV": -5.8, "upper_mark_eV": -0.8}, "F 2p": {"electrons_per_atom": 5.6, "centre_eV": -3.5, "lower_mark_eV": -4.5, "upper_mark_eV": -2.9}}, "shares_within_0.3_eV_of_the_valence_band_top_percent": {"O 2p": 72, "Se 4p": 12, "Y 4d": 2, "F 2p": 1, "the rest": 14}, "shares_within_0.3_eV_of_the_conduction_band_bottom_percent": {"Se 4p": 53, "O 2p": 22, "Y 4d": 7, "the rest": 19}, "shares_of_the_highest_filled_state_percent": {"O 2p": 74, "Se 4p": 12, "Y 4d": 1, "the rest": 12}, "shares_of_the_lowest_empty_state_percent": {"Se 4p": 55, "O 2p": 23, "Y 4d": 4, "the rest": 18}}, "structure": {"cell": {"a": 4.387, "b": 7.012, "c": 6.562, "beta": 95.68}, "sites": [["Y", "2e", 0.0401, 0.25, 0.1326], ["Se", "2e", 0.8175, 0.25, 0.6482], ["O", "2e", 0.0781, 0.25, 0.4797], ["O", "4f", 0.0566, 0.5741, 0.1808], ["F", "2e", 0.5396, 0.25, 0.1411]], "relaxed_in": "r²SCAN", "starting_structure": "a calculated one from the Materials Project"}, "ground_state": {"method": "r²SCAN", "program": "our DFT code", "energy_above_hull_meV_per_atom": 11, "magnetic_order": "none"}, "notes_on_the_results": {"notes": ["The remaining notes are on the crystal's structure and ground state.", "Another structure of this formula, one from the Materials Project in space group P2_1/c, lies 7 meV per atom below the crystal."]}, "run_times": {"this_property": ["Our DFT code, r²SCAN single point with density of states (12 atoms, 96 k-points, 936-point k-mesh for the density of states): 24 s on 16 vCPUs (Intel Xeon)."]}}